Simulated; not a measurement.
{"formula": "Na2TlPuI6", "space_group": "R3", "property": "band gap", "method": {"name": "HSE06, without phonons or spin–orbit coupling", "program": "dft", "known_error": "We have no test on such magnets, and in our tests on four magnetic dioxides of actinides HSE06 missed the measured gap by 0.3 eV on average."}, "notes": ["The least direct gap is taken within one spin.", "HSE06's band edges were sought on its k-mesh, at points where the ground state's bands lie at or near their edges, and where its own levels pointed to a narrower gap. So a place that symmetry doesn't fix is usually taken from those bands, and is only rough.", "Spin–orbit coupling, which is left out, splits a partly filled f shell, and may change this gap markedly.", "Coordinates of k are in the reciprocal axes of the conventional cell.", "The remaining notes are on the crystal's structure and ground state.", "A partly filled 5f shell has several states in r²SCAN, and a calculation can end in one that is up to 0.1 eV per atom above the lowest, with another gap and another ranking of the magnetic orders.", "r²SCAN puts the filled 5f levels of plutonium too high and the empty ones too low, so the real gap may be much wider than r²SCAN's, as it was by 1.5 to 2 eV in our tests of three dioxides.", "r²SCAN+rVV10 can choose the wrong magnetic order, or give one to a crystal that really has none."], "caution": "The crystal's structure or ground state is in some doubt; see the notes after the results.", "values": {"band_gap_eV": 2.61, "gap_type": "indirect", "valence_top_at": "near k = (0.33, 0, 0.33)", "conduction_bottom_at": "zone-boundary point k = (0, 0.5, 1)", "least_direct_gap_eV": 2.66, "least_direct_gap_at": "near k = (0.33, 0, 0.33)", "band_gap_with_spin_orbit_eV": null}, "structure": {"cell": {"a": 7.993, "c": 22.172}, "sites": [["Na", "3a", 0, 0, 0], ["Na", "3a", 0, 0, 0.487], ["Tl", "3a", 0, 0, 0.1853], ["Pu", "3a", 0, 0, 0.6724], ["I", "9b", 0.0036, 0.3408, 0.4141], ["I", "9b", 0.011, 0.625, 0.2513]], "relaxed_in": "r²SCAN+rVV10", "starting_structure": "a calculated one from the Alexandria database"}, "ground_state": {"method": "r²SCAN+rVV10", "program": "dft", "energy_above_hull_meV_per_atom": 28, "band_gap_eV": 1.04, "band_gap_with_spin_orbit_eV": 0.88, "magnetic_order": "ferromagnetic", "kind_of_order_is_decided_in_this_method": false}, "notes_on_the_results": {"notes": ["Both edges belong to the majority spin.", "HSE06 with spin–orbit coupling isn't set up here for magnets. The change that the coupling makes in r²SCAN+rVV10 would leave a gap of 2.46 eV, but what it does to this partly filled shell there needn't hold in HSE06.", "The remaining notes are on the crystal's structure and ground state.", "The ground state's moments on plutonium are the spins alone, without the orbital moments that spin–orbit coupling brings. The real moments on plutonium, and their order, may be quite different, or they may vanish.", "The magnetic order is undecided, since the lowest states are too close to rank with confidence.", "A distortion to a lower symmetry shifts atoms by up to 0.03 Å, which is averaged out in the structure that is given."]}, "run_times": {"this_property": ["HSE06 single point with band energies, 2 runs (10 atoms, 3×3×3 k-mesh, bands at 7 k-points, spin-polarised): 21 to 28 min each on 16 vCPUs (Intel Xeon).", "PBEsol+U single point, 2 runs (10 atoms, 8 k-points, spin-polarised): 29 s to 4.9 min each on 4 vCPUs (Intel Xeon).", "PBEsol+U search for the lowest filling of the orbitals (10 atoms, 8 k-points, spin-polarised, light settings): 4.2 min on 4 vCPUs (Intel Xeon).", "Together these used 14 vCPU-hours."]}}